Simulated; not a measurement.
{"formula": "LaFe4P12", "space_group": "Im-3", "property": "vacancy", "of": {"defect": "P vacancy", "charge": 0}, "method": {"name": "r²SCAN supercell, relaxed in a fixed cell", "program": "dft", "known_error": "In 25 pure metals the vacancy's energy was 0.3 eV from the measured one on average and up to 1.1 eV off; no alloy or metallic compound was checked, and of magnetic compounds only two oxides, whose O vacancies were 0.3 and 0.9 eV too high."}, "notes": ["It is in a supercell of 68 atoms that repeats every 11.0 Å.", "In the compound the chemical potential of P is at most its element's, and wherever it is lower, the vacancy costs less by as much."], "values": {"formation_energy_with_its_atom_put_in_its_element_eV": 2.59, "the_same_with_no_atom_moved_eV": 3.24, "element_as": "black P (space group Cmce; measured enthalpies usually start from red P or else from white P, which lies higher)", "change_of_net_moment_muB": 0.0}, "structure": {"cell": {"a": 7.804}, "sites": [["La", "2a", 0, 0, 0], ["Fe", "8c", 0.25, 0.25, 0.25], ["P", "24g", 0, 0.1514, 0.3537]], "relaxed_in": "r²SCAN", "starting_structure": "a measured one from the Crystallography Open Database"}, "ground_state": {"method": "r²SCAN", "program": "dft", "energy_above_hull_meV_per_atom": 0, "magnetic_order": "none"}, "notes_on_the_results": {"notes": ["Relaxing moves the nearest atoms: 2 Fe by 0.10 Å outwards; 2 P by 0.24 Å outwards.", "A learned potential (PET-OMat) gave DFT its first guess, and found no other low minimum by pushing the atoms around this vacancy.", "The remaining notes are on the crystal's structure and ground state.", "The ground state's Fermi level lies about 1.0 eV below a gap of about 0.4 eV, with 1 hole between them for every 17 atoms."]}, "run_times": {"this_property": ["The learned potential PET-OMat, relaxations of a supercell with a vacancy (67 atoms, 1 defect position): 51 s on 16 vCPUs (AMD EPYC).", "r²SCAN relaxation in a fixed cell, 2 runs (16 k-points): 37 s (68 atoms, 4 steps) and 52 s (67 atoms, 7 steps) on 16 vCPUs (AMD EPYC).", "r²SCAN single point, 5 runs: from 9 s (17 atoms, 864 k-points) to 3.6 min (67 atoms, 6×6×6 k-mesh) on 16 vCPUs (AMD EPYC), summing to 6.2 min.", "r²SCAN single point (17 atoms, 4×4×4 k-mesh): 8 s on 4 vCPUs (AMD EPYC).", "Together these used 2.3 vCPU-hours.", "Its runs, timed or not, include those on the perfect crystal, but not any shared ones behind its element's energy."]}}